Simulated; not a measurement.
{"formula": "Ca2Cu3ZnSn4", "space_group": "P-4m2", "property": "orbital make-up of the electronic states", "method": {"name": "r²SCAN, with Löwdin's projections of the states", "program": "our DFT code", "known_error": "In our tests on 61 crystals, our DFT code and VASP agreed within 0.05 eV on a centre and 1 point on a share nine times in ten, but another choice of orbitals often changes a share by 10 to 60% of itself, and typically moves a centre by 0.1 eV, or by 0.3 for an early metal's d and 0.7 for a metal's p."}, "notes": ["Our DFT code projects the states on free atoms' orbitals, made orthogonal by Löwdin's method, and our own script averages over energy, so counts and shares are approximate.", "A shell's centre is the mean energy of the middle 80% of its filled states, over all its element's atoms, and its marks are the means around their 10% and 90% points. Its count includes its share of the bonds, so a formally empty shell has one too.", "In our tests against measurement (in arXiv:1505.05245 and arXiv:2007.11150), r²SCAN put the d states of Zn and Cd 1.6 to 3.2 eV too high.", "Energies are from the Fermi level, and states are counted down to −12 eV, or −17 for Zn 3d, Sn 5s and Sn 5p. A shell may have gaps between its marks, so its centre is a mean and needn't be a level. Weight in a distant band can pull a mark far out, and the centre too.", "Densities of states are of both spins, and are converged to about 5%, except beside narrow peaks and in dips. Those at the Fermi level are averaged over about 0.1 eV, so beside a steep edge they take in its tail.", "The rest of the states lies in shells that aren't named, such as most elements' outer s, or in no orbital, as between the atoms. Most metals' empty p shells aren't projected on, so their neighbours' counts and shares take in part of that weight.", "The empty d shell of Ca is projected on for the shares, and not for the counts.", "The d shell of Ca is wide enough to take in part of the neighbours' states, so its weight at the Fermi level can be too high.", "These states are calculated without spin–orbit coupling, which would split Sn 5p."], "values": {"filled_shells": {"Cu 3d": {"electrons_per_atom": 9.8, "centre_eV": -3.28, "lower_mark_eV": -4.0, "upper_mark_eV": -2.4}, "Zn 3d": {"electrons_per_atom": 10.0, "centre_eV": -7.59, "lower_mark_eV": -8.0, "upper_mark_eV": -7.2}, "Sn 5s": {"electrons_per_atom": 1.6, "centre_eV": -7.56, "lower_mark_eV": -9.9, "upper_mark_eV": -2.5}, "Sn 5p": {"electrons_per_atom": 3.5, "centre_eV": -2.83, "lower_mark_eV": -6.3, "upper_mark_eV": -0.6}}, "states_at_the_fermi_level_per_eV_per_atom": 0.32, "mean_states_per_eV_per_atom_in_ranges_from_the_fermi_level": {"−1.5 to 0 eV": 0.43, "−0.3 to 0 eV": 0.31, "0 to 0.3 eV": 0.35, "0 to 1.5 eV": 0.22}, "shares_at_the_fermi_level_percent": {"Sn 5p": 58, "Ca 3d": 15, "Cu 3d": 10, "Sn 5s": 6, "the rest": 11}, "states_at_the_fermi_level_per_eV_per_atom_of_its_element": {"Ca 3d": 0.24, "Cu 3d": 0.11, "Zn 3d": 0.013, "Sn 5s": 0.049, "Sn 5p": 0.46}}, "structure": {"cell": {"a": 4.375, "c": 11.171}, "sites": [["Ca", "2g", 0, 0.5, 0.2448], ["Cu", "1a", 0, 0, 0], ["Cu", "2g", 0, 0.5, 0.637], ["Zn", "1b", 0.5, 0.5, 0], ["Sn", "1c", 0.5, 0.5, 0.5], ["Sn", "1d", 0, 0, 0.5], ["Sn", "2g", 0, 0.5, 0.8633]], "relaxed_in": "r²SCAN", "starting_structure": "a calculated one from the Alexandria database"}, "ground_state": {"method": "r²SCAN", "program": "our DFT code", "energy_above_hull_meV_per_atom": 36, "magnetic_order": "none"}, "notes_on_the_results": {"notes": ["Within 1.5 eV of the Fermi level the density of states, per eV and atom and averaged over about 0.1 eV, is highest (0.54) at −1.20 eV. Within 1.5 eV of the Fermi level it is lowest (0.097) at +1.20 eV."]}, "run_times": {"this_property": ["Our DFT code, r²SCAN single point with density of states, 2 runs (10 atoms, 256 k-points, 1,350-point k-mesh for the density of states): 39 to 43 s each on 16 vCPUs (AMD EPYC).", "Of these, the runs added for the analysis of the shells (methods run: r²SCAN) used 10 vCPU-minutes.", "Of these, the runs added for the analysis of the Fermi level (methods run: r²SCAN) used 11 vCPU-minutes.", "A calculation may also rest on runs that weren't added for it."]}}